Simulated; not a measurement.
{"formula": "La3Co3Al", "space_group": "Cmcm", "property": "altermagnetism and spin splitting", "method": {"name": "r²SCAN", "program": "dft", "known_error": "Its classing of a given order agreed with a second analysis for all 137 antiferromagnets in our tests, so it is as sure as the calculated order and structure."}, "notes": ["These values belong to the calculated collinear order, which may well not be the real one, and another order would have others.", "The remaining notes are on the crystal's structure and ground state.", "r²SCAN puts the magnetic metals Cr, Fe and Co too low in energy beside many of their compounds, so one that has been made can seem unstable, most of all where that element is among its competing phases.", "r²SCAN can give a metal moments that are too large, or that the real one lacks, and can choose the wrong order."], "caution": "The crystal's structure or ground state is in some doubt; see the notes after the results.", "structure": {"cell": {"a": 4.345, "b": 10.985, "c": 12.946}, "sites": [["La", "4c", 0, -0.0245, 0.25], ["La", "8f", 0, 0.2655, 0.1075], ["Co", "4c", 0, 0.643, 0.25], ["Co", "8f", 0, 0.4384, 0.5832], ["Al", "4a", 0, 0, 0]], "relaxed_in": "r²SCAN", "starting_structure": "a calculated one from the Alexandria database"}, "values": {"is_altermagnet": false, "largest_spin_moment_within_a_sphere_μB": 1.51, "best_other_order_less_best_altermagnet_meV_per_magnetic_atom": -107}, "ground_state": {"method": "r²SCAN", "program": "dft", "energy_above_hull_meV_per_atom": 89, "magnetic_order": "antiferromagnetic"}, "notes_on_the_results": {"notes": ["In the calculated order, spins are parallel out to 5.04 Å, and opposed in all of the Co2–Co2 pairs at 5.15 Å and in all of the Co1–Co2 pairs at 5.53 Å. An element's sites are numbered as they come in the structure. The real crystal's pattern can be another.", "It isn't an altermagnet, since a translation takes one spin's atoms to the other's, which makes the two spins' bands the same at every k-point. Of the orders that were searched, the best altermagnet lies 107 meV per Co higher. That compares the best order of each sort on the structure and k-points of the search's rougher runs, and so leaves out what each gains by relaxing.", "The remaining notes are on the crystal's structure and ground state.", "The crystal's relaxation moved far from the starting structure."]}}